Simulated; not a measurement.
{"step": "Al(CH3)(Cp)* → Al(Cp)* + CH3*", "abbreviations": {"Cp": "cyclopentadienyl, C5H5"}, "face": "γ-TiAl(110)", "about": "Part of a network of reactions for the thermal atomic layer deposition of TiAl on itself. The slab was cut from the crystal at rev-vdW-DF2's lattice (a = 2.808, c = 4.064 Å), and is 8.4 Å thick, with its lowest 57% of atoms held and Al outermost. Its indices are those of the usual four-atom cell, whose a is √2 times that one. In rev-vdW-DF2 it had the lowest surface energy, by only 1 to 3%, of 8 endings of 5 low-index faces that aren't polar, each in its smallest cell, at chemical potentials midway between those of the film's equilibria with its two neighbouring solids. In rev-vdW-DF2's tests of this slab with Cl, CO and an adatom, a finer k-mesh than the energies' moved an energy of adsorption by up to 0.02 eV (1.3%), a wider cell (where the site was the same) by 0.02 eV (1.4%), and more held layers by 0.09 eV (6.0%), where the percentages are of those energies' mean size. The film is taken to be this form of the crystal, though it may grow in another, or be amorphous. The clean slab has no moment in rev-vdW-DF2, but r²SCAN+rVV10 has a magnetic state that is 5 meV an atom lower, which isn't used.", "method": "Plane-wave PAW DFT in our DFT code. rev-vdW-DF2 made the structures and vibrations, from starts that learned potentials proposed, and r²SCAN+rVV10, optB88-vdW and RPBE are single points on those structures. optB88-vdW is close kin to rev-vdW-DF2, so their agreement shows little, and RPBE has no dispersion, so it binds large fragments too weakly. A star marks what is adsorbed. Each fragment is alone in its cell on a clean face, where a film that grows is crowded and rough. Energies are electronic, with no zero-point energy unless they say so. The slab is Al48Ti36, with its lowest 48 atoms held, in a cell of 1.37 nm² by 25 Å, with a dipole correction. Its k-mesh is 2×2 shifted for structures and 3×3 for energies, which are extrapolated from a Gaussian smearing of 0.2 eV. Each energy had a search for lower electronic states. rev-vdW-DF2's also tested for a magnet, and the other methods have spin only where it found one. Wavenumbers are with the slab held still, so by the reduced mass the stretch of a bond to one of its atoms is too low, by up to about half where that atom is much the lighter. Reactants and products are each at their lowest found, and apart, from runs that aren't among those timed here. Atoms count as bonded within 1.22 times the sum of their covalent radii plus 0.1 Å, and hollows of different stacking aren't told apart.", "search": "The learned potential PET-MAD began 18 scans and 40 guesses with the bonds half made, and refined the lowest, which it also tried at 24 other places. Another learned potential climbed from 32 copies of the lowest tops. DFT tried 2 of the lowest paths, and a lower one may exist. Moves between sites and conformers are taken to be faster than the step. One calculator jumped between all these structures, which is the likely cause of any warning on its trajectory's energy.", "known_errors": ["Against 15 barriers of small molecules on Ru, Rh, Ir and NiAl, derived from measurements (three are those of functionals that match molecular beams, one of them RPBE), the mean absolute error was 0.41 eV (46% of the mean size) in rev-vdW-DF2, 0.50 (55%) in r²SCAN+rVV10, 0.35 (39%) in optB88-vdW and 0.16 (18%) in RPBE. On average rev-vdW-DF2 put the 7 from the gas 0.56 eV (77%) too low, the 5 splittings on the surface 0.29 eV (31%) too low and the 3 recombinations 0.28 eV (22%) too high. In rev-vdW-DF2, 29 differences between them of over 0.2 eV (0.87 on average) were 58% off, and 86% had the right sign. So rev-vdW-DF2 missed our pass mark (0.2 eV and 25%, with differences under 50% off and 85% right in sign). RPBE met it. Trends between faces are barely tested. No measured case had a halogen, a precursor or a large ligand, or was on Mo or a silicide.", "In all 26 whole reactions that were checked against tabulated enthalpies (of metal halides, carbonyls and RuO₄), all four methods put the way from the gaseous precursor to the film too far uphill, by a mean 1.6 to 1.9 eV a molecule (47% to 57% of the mean size). Their spread doesn't show this error, and how it's shared among the steps is unknown.", "A random 162 steps were searched again on PET-MAD alone, about three times as hard and from another seed. In rev-vdW-DF2 its top was over 0.1 eV lower (about 14% of a typical barrier) in 24, and that much higher in 11. Only 10 of the lower ones were converged saddles that lead to the products, and those were at most 0.5 eV lower.", "As a test of the program alone, VASP made r²SCAN+rVV10 single points on the same structures for 1099 steps of smaller fragments without spin. Its barriers differed from our DFT code's by a mean 0.004 eV (0.6% of their mean size), and by at most 0.03."], "outcome": "The top is a saddle that was converged on DFT's forces, with a negative curvature along its mode. DFT relaxations from its two sides gave the structures before and after it. Those could stop at 0.05 eV/Å, so either may be a shelf and no true minimum.", "top_above_the_reactants_eV": {"rev-vdW-DF2": 0.06, "r²SCAN+rVV10": 0.09, "optB88-vdW": 0.04, "RPBE": 0.04, "range": "0.05 eV, of values near zero (0.05 eV without RPBE)"}, "reaction_energy_eV": {"rev-vdW-DF2": 0.03, "r²SCAN+rVV10": 0.02, "optB88-vdW": 0.02, "RPBE": -0.24, "range": "0.27 eV, of values near zero (0.01 eV without RPBE)", "signs": "too near zero to tell"}, "rates": {"about": "By transition-state theory, at kT/h over the highest in free energy of the top and the two sides, with no tunnelling, diffusion or count of equivalent paths. Where two fragments meet, a constant is per site, and is to be multiplied by both coverages. The adsorbate's atoms vibrate harmonically on a rigid slab, with imaginary modes and those under 50 cm⁻¹ raised to that, which understates the entropy of what is loosely bound.", "°C": [200, 300, 400], "forward": {"rev-vdW-DF2_zero_point_change_to_the_top_eV": -0.01, "rev-vdW-DF2_prefactor_over_the_top_at_300_°C_per_s": "3.2e+12", "log10_rate_constant_per_s": {"rev-vdW-DF2": [12.0, 12.1, 12.2], "r²SCAN+rVV10": [11.7, 11.8, 11.9], "optB88-vdW": [12.2, 12.2, 12.3], "RPBE": [12.2, 12.3, 12.3], "range": [0.5, 0.5, 0.4], "range_without_RPBE": [0.5, 0.4, 0.4]}}, "backward": {"rev-vdW-DF2_zero_point_change_to_the_top_eV": -0.01, "rev-vdW-DF2_prefactor_over_the_top_at_300_°C_per_s": "2.1e+11", "log10_rate_constant_per_s": {"rev-vdW-DF2": [11.2, 11.2, 11.2], "r²SCAN+rVV10": [10.7, 10.8, 10.9], "optB88-vdW": [11.2, 11.2, 11.2], "RPBE": [8.5, 9.0, 9.3], "range": [2.7, 2.2, 1.9], "range_without_RPBE": [0.5, 0.4, 0.3]}}}, "in_rev-vdW-DF2": {"apart": {"Al(CH3)(Cp)*": "Al to 3 Al and 1 Ti; C to 1 Al", "Al(Cp)*": "Al to 4 Al and 1 Ti", "CH3*": "C to 1 Al"}, "along_the_path": {"before": {"eV_against_the_top_on_the_structures_mesh": -0.06, "parting_Al1–C2_Å": 2.1, "bonded": "Al to 3 Al and 1 Ti; C to 1 Al"}, "top": {"eV_against_the_top_on_the_structures_mesh": 0.0, "parting_Al1–C2_Å": 2.56, "bonded": "Al to 4 Al and 1 Ti; C to 1 Al"}, "after": {"eV_against_the_top_on_the_structures_mesh": -0.04, "parting_Al1–C2_Å": 3.15, "bonded": "Al to 4 Al and 1 Ti; C to 1 Al"}}, "at_the_top": {"bonds_to_the_slab_Å": {"Al1–Ti(s)": [2.53], "Al1–Al(s)": [2.62, 2.83, 2.85, 3.01], "C2–Al(s)": [2.1]}, "own_bonds_Å": {"Al1–C6": 2.09, "C6–C8": 1.45, "C8–C10": 1.39, "C10–C12": 1.43, "C6–C14": 1.46, "C12–C14": 1.39}, "bader_charge_e": -0.96, "bader_charges_e": {"Al1": 0.54, "C2": -0.78, "C6": -0.5, "C8": -0.1, "C10": -0.12, "C12": -0.09, "C14": -0.14}, "work_function_eV": {"clean": 4.29, "with_it": 3.95}, "d_band_centre_of_the_bonded_atoms_when_clean_eV": 1.13, "largest_move_of_a_slab_atom_Å": 0.32, "wavenumbers_cm-1": "58i 41 71 85 109 118 141 178 204 217 222 384 420 530 580 622 631 730 758 761 819 821 854 880 973 990 1046 1061 1101 1161 1236 1305 1368 1392 1398 1400 1459 2898 2959 2997 3080 3111 3117 3128 3135", "structure_Å": "Al1 0.00 0.00 1.23; C2 1.98 -1.20 2.33; H3 1.17 -1.73 2.87; H4 2.24 -0.28 2.87; H5 2.86 -1.86 2.42; C6 -0.69 0.41 3.15; H7 0.22 0.48 3.75; C8 -1.57 1.54 2.93; H9 -1.26 2.58 2.93; C10 -2.86 1.06 2.71; H11 -3.75 1.67 2.52; C12 -2.85 -0.37 2.83; H13 -3.71 -1.02 2.72; C14 -1.55 -0.77 3.13; H15 -1.22 -1.79 3.33; Ti(s) -0.16 0.23 -1.29; Al(s) 2.11 -1.20 0.23; Al(s) -2.27 -1.18 0.03; Al(s) 1.95 1.64 -0.04; Al(s) -2.23 1.63 0.03"}}, "run_times": ["a search for a fragment's poses with the learned potential PET-MAD (99 atoms): 1,123 s on 16 vCPUs (AMD EPYC).", "a search for a step's saddles with the learned potential PET-MAD (99 atoms): 1,752 s on 16 vCPUs (AMD EPYC).", "rev-vdW-DF2 search for a saddle and its ends in our DFT code, with the learned potential PET-MAD choosing the steps, 2 runs (99 atoms): 360 to 2,023 s each on 16 vCPUs (Intel Xeon).", "rev-vdW-DF2 relaxation of a slab in our DFT code (84 atoms): 24 s on 16 vCPUs (AMD EPYC).", "rev-vdW-DF2 single point on a slab in our DFT code, with a search for lower electronic states, 3 runs (84 to 99 atoms): 22 to 300 s each on 16 vCPUs (AMD EPYC).", "r²SCAN+rVV10 single point on a slab in our DFT code, with a search for lower electronic states, 2 runs (84 to 99 atoms): 85 to 316 s each on 16 vCPUs (AMD EPYC, Intel Xeon).", "optB88-vdW single point on a slab in our DFT code, with a search for lower electronic states, 2 runs (84 to 99 atoms): 35 to 63 s each on 16 vCPUs (AMD EPYC).", "RPBE single point on a slab in our DFT code, with a search for lower electronic states, 2 runs (84 to 99 atoms): 26 to 33 s each on 16 vCPUs (AMD EPYC).", "searches for saddles and their ends with a learned potential, and not DFT (99 atoms): 34 s on one shared H100.", "rev-vdW-DF2 force constants of an adsorbate by finite differences in our DFT code, 3 runs (99 atoms): 459 to 1,808 s each on 16 vCPUs (AMD EPYC, Intel Xeon)."]}